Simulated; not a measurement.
{"title": "On fluorinated monoclinic ZrO₂(-111), with 18.0 F per nm², SiCl₄ hands one Cl to one Zr atom, and leaves with one of the surface's halogen atoms", "sort": "barrier of a ligand exchange", "process": "A model of a step in thermal atomic layer etching. Materials and reagents are varied systematically, so this pair needn't be a known or workable etch.", "equation": "F* + SiCl₄ → Cl* + SiFCl₃", "notation": "A star marks what is bound to the surface. Each gas is the one written molecule, though some would condense or form dimers, as those of Al and Ga do strongly.", "surface": "fluorinated monoclinic ZrO₂(-111), with 18.0 F per nm². The reacting atom is one of the top Zr atoms, chosen for its bonds to F. It starts with 5 F and 3 O as neighbours, of which 1 F is terminal. Only paths that hand the ligand to that atom were searched.", "series": [{"series": "On fluorides and fluorinated surfaces, SiCl₄ hands one Cl to a metal atom, and leaves with one of the surface's halogen atoms", "what_changes": "the surface", "here": "fluorinated monoclinic ZrO₂(-111), with 18.0 F per nm²"}, {"series": "On fluorinated monoclinic ZrO₂(-111), with 18.0 F per nm², a reagent hands one Cl to one Zr atom, and leaves with one of the surface's halogen atoms", "what_changes": "the reagent", "here": "SiCl₄"}, {"series": "On fluorinated monoclinic ZrO₂(-111), with 18.0 F per nm², MCl₄ hands one Cl to one Zr atom, and leaves with one of the surface's halogen atoms", "what_changes": "the central atom M", "here": "Si"}, {"series": "On fluorinated monoclinic ZrO₂(-111), with 18.0 F per nm², a compound of Si hands one Cl to one Zr atom, and leaves with one of the surface's halogen atoms", "what_changes": "the ligands that stay", "here": "SiCl₄"}, {"series": "On fluorinated monoclinic ZrO₂(-111), with 18.0 F per nm², SiCl₄ hands one Cl after another to one Zr atom", "what_changes": "the number that the atom has already", "here": 0}, {"series": "On fluorinated monoclinic ZrO₂(-111), with 18.0 F per nm², SiL₄ hands one L to one Zr atom, and leaves with one of the surface's halogen atoms", "what_changes": "the ligand L", "here": "Cl"}], "method": {"slab": "The slab was cut from the bulk crystal, with 3 trilayers, of which the lowest is held. Some of the top layer's O were each exchanged for two F, at places that were sought with the learned potential PET-MAD and ranked in r²SCAN+rVV10. That layer is an oxyfluoride, with about a quarter of the F below the surface. Its back has the same ending, which is held too. For this record DFT relaxed all but the 48 held atoms of the slab's 132 (Zr₃₆O₄₈F₄₈), in a periodic cell of 11.97 by 12.18 Å at 114° (1.33 nm²) that is 27.5 Å high.", "dft": "Plane-wave PAW DFT, with a cutoff of 570 eV (around which the plane waves fade out), the Γ point alone, Gaussian smearing of 0.02 eV and a dipole correction. Each gas is one molecule in a box, at the same cutoff. Structures were converged on r²SCAN+rVV10's own forces, to 0.03 eV/Å unless a doubt says otherwise, by our optimiser, in which a learned potential only chooses the next point. Each energy is then a single point with a search for lower electronic states, magnetic ones included. The values in HSE06-D3(BJ), rev-vdW-DF2, RPBE and ωB97M-V are such single points on r²SCAN+rVV10's structures, and not those methods' own minima or saddles. RPBE has no dispersion term, so can put a state that dispersion binds, as it does a large adsorbed molecule, far too high.", "search": "Paths were searched with the potential PET-MAD (PET-MAD-S 1.6, learned from r²SCAN without spin), with D3(BJ) added. From 60 choices of reacting atoms it relaxed 254 poses with the bonds half made, tried to climb from 38 of them to saddles, and drove the bonds from 20 other starts, and found 54 paths, repeats included. The choices were of these sorts: Si goes to a terminal F of the same Zr atom; Si goes to a terminal F that isn't bonded to that Zr atom; Si goes to a bridging F of the same Zr atom; Si goes to a bridging F that isn't bonded to that Zr atom. 3 of the lowest paths were then tried in DFT. The record gives one that runs downhill from the gas if there is one, and otherwise the lowest, preferring those without side reactions. Each saddle has a negative curvature in DFT, and was followed down on both sides. A lower path, or another reaction altogether, may exist. Any barrier between the gas and the path's start wasn't searched for in DFT. Where a path's products lie above its saddle, it was ranked mostly by their energy in the potential. The potential also searched for deeper bound states, from about 30 starts in which the ligand had already passed. By the potential, none was deep enough for its rise to the products to exceed the path's largest.", "zero_point_terms": "They are harmonic, from the vibrations of 8 atoms at and around the reacting bonds, with all the others held.", "warnings": "The optimiser's points go through the program's interface for dynamics, which can warn of a trajectory's energy whenever the search jumps to an unrelated structure. A real change of electronic state at a given structure shows against its single point, and is then listed as a doubt."}, "known_errors": ["This sort missed our check against the temperatures at which chlorosilanes begin to exchange Cl for F on fluoride powders, which tests only an order. Over 14 cases, the path's highest point over the free reagent in r²SCAN+rVV10 put 16 of 22 like pairs (73%) in the measured order, where the mark was 75% and chance gives 50%. No other reagent or sort of surface was tested. Si(CH₃)₄, which doesn't react, lay above SiCl₄ on 5 of the 5 fluorides that have both values, where the mark was 5 of 6. No single step's measured barrier was found.", "A search with twice the effort and another seed led DFT to a highest saddle or a product over 0.1 eV lower in 8 of 28 repeated cases (by up to 1.19 eV), and to another sort of outcome in 3. On bare oxides alone, it found a lower one in 4 of 7. A finer k-mesh changed 14 cases' energies by 0.003 eV on average (0.4% of their mean size), and by at most 0.01.", "Molecules and crystals passed our check of the changes between like cases, against measured or tabulated enthalpies, which include the vibrations that these energies lack. r²SCAN+rVV10's mean errors, with their shares of the enthalpies' mean size, were 0.17 eV (5%) for 19 sublimations of halides, 0.10 eV (9%) for 13 gaseous dimers and adducts, 0.31 eV (33%) for 9 gas reactions that each exchange two to four F for Cl (half of it from InF₃ alone) and 0.33 eV (35%) for 4 reactions that form gaseous acetylacetonates. In the first two groups its values mostly lie above the enthalpies. On r²SCAN+rVV10's structures the four shares were 4, 8, 50 and 52% in HSE06-D3(BJ); 11, 10, 39 and 46% in rev-vdW-DF2; 43, 42, 41 and 53% in RPBE; 4, 5, 35 and 24% in ωB97M-V.", "Energies are electronic ones, extrapolated to no smearing, with no zero-point, thermal or entropy terms and no spin–orbit coupling. They hold for this slab and coverage, and the slab's size wasn't varied for this case."], "doubts": ["Some of these results are doubtful; see the notes after them."], "reacting_bonds": {"site_and_mechanism": "Si goes to a terminal F that isn't bonded to that Zr atom", "bonds_to_form": ["Cl136–Zr112", "Si133–F129"], "bonds_to_break": ["Si133–Cl136"]}, "outcome": "Two saddles were found on the path.", "values": [{"quantity": "barrier", "definition": "The energy of saddle 1 less that of the adsorbed complex. It's the path's largest rise from a minimum to a later saddle. The path itself starts 0.43 eV above the latter, and no barrier between those two was calculated. Each method takes its own largest such value, among the sound states that it calculated, so in RPBE it's from the adsorbed complex to saddle 2.", "eV": {"r²SCAN+rVV10": 0.91, "HSE06-D3(BJ)": 0.98, "rev-vdW-DF2": 1.04, "RPBE": 2.04, "ωB97M-V": 0.83}, "agreement": "The slab's 4 methods with dispersion span 0.21 eV, or 23% of r²SCAN+rVV10's value.", "zero_point_term_to_add_eV": {"r²SCAN+rVV10": 0.0}}, {"quantity": "saddle's energy from the gas", "definition": "The energy of saddle 1 less that of the reactants apart. It's negative where the saddle lies below the gas's level. Each method takes its own largest such value, among the sound states that it calculated, so in RPBE it's from the reactants apart to saddle 2.", "eV": {"r²SCAN+rVV10": 0.46, "HSE06-D3(BJ)": 0.39, "rev-vdW-DF2": 0.69, "RPBE": 2.36, "ωB97M-V": 0.34}, "agreement": "The slab's 4 methods with dispersion agree on the sign, and span 0.35 eV, or 76% of r²SCAN+rVV10's value. RPBE, without dispersion, has the same sign as r²SCAN+rVV10.", "zero_point_term_to_add_eV": {"r²SCAN+rVV10": 0.01}}, {"quantity": "reverse barrier", "definition": "The energy of saddle 1 less that of the path's end. It's the largest such rise on the way back from the path's end. Each method takes its own largest such value, among the sound states that it calculated, so in RPBE it's from the path's end to saddle 2.", "eV": {"r²SCAN+rVV10": 0.53, "HSE06-D3(BJ)": 0.57, "rev-vdW-DF2": 0.49, "RPBE": 0.73, "ωB97M-V": 0.5}, "agreement": "The slab's 4 methods with dispersion span 0.08 eV, or 15% of r²SCAN+rVV10's value.", "zero_point_term_to_add_eV": {"r²SCAN+rVV10": -0.02}}, {"quantity": "largest rise", "definition": "Each method's own largest rise from one state to a later one, between the reactants and the products, among the states that it calculated. In r²SCAN+rVV10 it's from the adsorbed complex to saddle 1.", "eV": {"r²SCAN+rVV10": 0.91, "HSE06-D3(BJ)": 0.98, "rev-vdW-DF2": 1.04, "RPBE": 2.36, "ωB97M-V": 0.83}, "agreement": "The slab's 4 methods with dispersion span 0.21 eV, or 23% of r²SCAN+rVV10's value.", "zero_point_term_to_add_eV": {"r²SCAN+rVV10": 0.0}}, {"quantity": "adsorption energy", "definition": "The energy of the adsorbed complex less that of the reactants apart. It's negative where the gas binds, before it reacts. Only places near the reacting sites were searched.", "eV": {"r²SCAN+rVV10": -0.45, "HSE06-D3(BJ)": -0.59, "rev-vdW-DF2": -0.35, "RPBE": 0.32, "ωB97M-V": -0.49}, "agreement": "The slab's 4 methods with dispersion agree on the sign, and span 0.24 eV, or 53% of r²SCAN+rVV10's value. RPBE, without dispersion, has the opposite sign to r²SCAN+rVV10.", "zero_point_term_to_add_eV": {"r²SCAN+rVV10": 0.01}}, {"quantity": "reaction energy", "definition": "The energy of the products apart less that of the reactants apart. It's negative where the step releases energy. The surface after was relaxed from this path's end, and may not be in its lowest form.", "eV": {"r²SCAN+rVV10": -0.14, "HSE06-D3(BJ)": -0.16, "rev-vdW-DF2": -0.08, "RPBE": 0.09, "ωB97M-V": -0.12}, "agreement": "The slab's 4 methods with dispersion agree on the sign, and span 0.08 eV, or 57% of r²SCAN+rVV10's value. RPBE, without dispersion, has the opposite sign to r²SCAN+rVV10.", "zero_point_term_to_add_eV": {"r²SCAN+rVV10": 0.01}}, {"quantity": "reaction energy before anything leaves", "definition": "The energy of the path's end less that of the reactants apart.", "eV": {"r²SCAN+rVV10": -0.07, "HSE06-D3(BJ)": -0.18, "rev-vdW-DF2": 0.2, "RPBE": 1.63, "ωB97M-V": -0.16}, "agreement": "The slab's 4 methods with dispersion disagree on the sign, and span 0.38 eV. RPBE, without dispersion, has the opposite sign to r²SCAN+rVV10.", "zero_point_term_to_add_eV": {"r²SCAN+rVV10": 0.03}}, {"quantity": "desorption energy of what leaves", "definition": "The energy of the products apart less that of the path's end. It includes the surface's relaxation afterwards, and no barrier to it was searched for.", "eV": {"r²SCAN+rVV10": -0.06, "HSE06-D3(BJ)": 0.02, "rev-vdW-DF2": -0.28, "RPBE": -1.54, "ωB97M-V": 0.04}, "agreement": "The slab's 4 methods with dispersion disagree on the sign, and span 0.32 eV. RPBE, without dispersion, has the same sign as r²SCAN+rVV10.", "zero_point_term_to_add_eV": {"r²SCAN+rVV10": -0.02}}], "rate_constants": {"about": "log₁₀ of rates in s⁻¹ over one saddle at one site, by harmonic transition-state theory. Each takes its method's energies, and r²SCAN+rVV10's quantum vibrations of the atoms that the zero-point terms cover, with those under 50 cm⁻¹ raised to that. The spread is that of the methods with dispersion. It isn't the whole error, since tunnelling, other paths, anharmonic motion and the other atoms' entropy are left out. None is given where a barrier is too low for the theory, or from a molecule that the method binds by under 3kT. They haven't been checked against measurements, and aren't rates of growth or etching.", "tables": [{"of": "From the gas over saddle 1. It's for a free site and an ideal gas at 1 Torr, and holds while adsorbed molecules mostly desorb again. None is given where they would mostly fill the site. In RPBE another of the path's rises is larger, so there the step can be slower than this.", "rates": [{"celsius": 150, "log10_per_second": {"r²SCAN+rVV10": -5.7, "HSE06-D3(BJ)": -5.0, "rev-vdW-DF2": -8.5, "RPBE": -27.6, "ωB97M-V": -4.3}, "spread_in_decades": 4.2}, {"celsius": 250, "log10_per_second": {"r²SCAN+rVV10": -4.5, "HSE06-D3(BJ)": -3.9, "rev-vdW-DF2": -6.7, "RPBE": -22.2, "ωB97M-V": -3.4}, "spread_in_decades": 3.3}, {"celsius": 350, "log10_per_second": {"r²SCAN+rVV10": -3.7, "HSE06-D3(BJ)": -3.2, "rev-vdW-DF2": -5.5, "RPBE": -18.5, "ωB97M-V": -2.7}, "spread_in_decades": 2.8}]}, {"of": "From the adsorbed complex over saddle 1. The molecule can desorb instead, so this doesn't rank gases by how readily they react.", "rates": [{"celsius": 150, "log10_per_second": {"r²SCAN+rVV10": 0.4, "HSE06-D3(BJ)": -0.4, "rev-vdW-DF2": -1.1, "RPBE": null, "ωB97M-V": 1.3}, "spread_in_decades": 2.4}, {"celsius": 250, "log10_per_second": {"r²SCAN+rVV10": 2.4, "HSE06-D3(BJ)": 1.8, "rev-vdW-DF2": 1.2, "RPBE": null, "ωB97M-V": 3.2}, "spread_in_decades": 2.0}, {"celsius": 350, "log10_per_second": {"r²SCAN+rVV10": 3.8, "HSE06-D3(BJ)": 3.3, "rev-vdW-DF2": 2.8, "RPBE": null, "ωB97M-V": 4.5}, "spread_in_decades": 1.7}]}]}, "states": {"about": "All of these are r²SCAN+rVV10's, unless a key names another method. An atom's number is its place in the cell, and a bonded neighbour is any atom within about 1.3 times the sum of the covalent radii, which at a saddle can be a mere contact. Energies count from the surface before the step, with any arriving gas far away. An imaginary wavenumber is from DFT's curvature along a direction that the optimiser's model gave, so its size is a lower limit. A slab's gap and edges are those of the whole thin slab at its k-points, surface states and underside included, so they aren't the material's own. Where a molecule has no bound empty level, its LUMO is a state of its box. The dipole is the whole cell's, and is positive where its positive end is on top. A bond is called parted once it's over a fifth longer than at first, so its atoms can still be bonded neighbours.", "in_order": [{"state": "the surface before the step", "is": "a minimum", "bonded_neighbours_Å": {"Zr112": "F131 1.89, F102 2.20, F118 2.23, F121 2.33, F117 2.41, O109 2.03, O88 2.17, O86 2.19", "F129": "Zr108 1.89"}, "bader_charges_e": {"Zr112": 2.78, "F129": -0.66}, "gap_eV": {"r²SCAN+rVV10": 4.72, "HSE06-D3(BJ)": 5.87}, "band_edges_from_the_vacuum_eV": {"r²SCAN+rVV10": {"highest_filled": -9.63, "lowest_empty": -4.91}, "HSE06-D3(BJ)": {"highest_filled": -10.51, "lowest_empty": -4.64}}, "dipole_e_Å": 0.02}, {"state": "the arriving gas", "is": "a molecule of SiCl₄", "lengths_Å": {"Si133–Cl136": 2.02}, "bonded_neighbours_Å": {"Si133": "Cl137 2.02, Cl134 2.02, Cl135 2.02, Cl136 2.02", "Cl136": "Si133 2.02"}, "bader_charges_e": {"Si133": 3.03, "Cl136": -0.76}, "homo_lumo_gap_eV": {"r²SCAN+rVV10": 7.08, "HSE06-D3(BJ)": 7.89}}, {"state": "the adsorbed complex", "is": "a minimum off the path, the lowest that was found with the gas whole, which may lie at another site", "energy_eV": -0.45, "lengths_Å": {"Si133–Cl136": 2.01, "Cl135–Zr103": 3.79, "Si133–F128": 3.29}, "bonded_neighbours_Å": {"Zr103": "O109 1.97, O82 1.99, O91 2.25, F124 2.02, F115 2.07, F94 2.16, F100 2.37", "F128": "Zr107 1.90", "Si133": "Cl136 2.01, Cl137 2.02, Cl134 2.02, Cl135 2.04", "Cl135": "Si133 2.04", "Cl136": "Si133 2.01"}, "bader_charges_e": {"Zr103": 2.74, "F128": -0.68, "Si133": 3.03, "Cl135": -0.76, "Cl136": -0.74, "sum over the atoms from the gas": 0.03}, "gap_eV": {"r²SCAN+rVV10": 3.76, "HSE06-D3(BJ)": 4.68}, "dipole_e_Å": 0.13}, {"state": "the path's start", "is": "a minimum", "energy_eV": -0.03, "lengths_Å": {"Cl136–Zr112": 2.95, "Si133–F129": 3.26, "Si133–Cl136": 2.08}, "other_bonds_since_the_reactants": "Zr103–F128 and Zr103–F131 formed, and Zr108–F126 parted"}, {"state": "saddle 1", "is": "a saddle", "energy_eV": 0.46, "lengths_Å": {"Cl136–Zr112": 2.78, "Si133–F129": 1.94, "Si133–Cl136": 2.21}, "angles_deg": {"Si133–Cl136–Zr112": 121, "Cl136–Si133–F129": 82}, "imaginary_wavenumber_per_cm": 45, "bonded_neighbours_Å": {"Zr112": "O86 2.06, O109 2.12, O88 2.14, F131 2.11, F121 2.19, F102 2.24, F118 2.30, F117 2.66, Cl136 2.78", "F129": "Si133 1.94, Zr108 2.04", "Si133": "F129 1.94, Cl135 2.02, Cl137 2.07, Cl134 2.09, Cl136 2.21", "Cl136": "Si133 2.21, Zr112 2.78"}, "bader_charges_e": {"Zr112": 2.76, "F129": -0.8, "Si133": 3.03, "Cl136": -0.69}, "gap_eV": {"r²SCAN+rVV10": 3.33, "HSE06-D3(BJ)": 4.29}, "dipole_e_Å": 0.01, "other_bonds_since_the_reactants": "Zr103–F128 and Zr103–F131 formed, and F100–Zr103 and Zr108–F126 parted"}, {"state": "intermediate 1", "is": "a minimum", "energy_eV": 0.28, "lengths_Å": {"Cl136–Zr112": 2.67, "Si133–F129": 1.71, "Si133–Cl136": 2.33}, "other_bonds_since_the_reactants": "Zr103–F128, Zr103–F131 and Zr104–Cl134 formed, and Zr108–F126 parted"}, {"state": "saddle 2", "is": "a saddle", "energy_eV": 0.3, "lengths_Å": {"Cl136–Zr112": 2.59, "Si133–F129": 1.68, "Si133–Cl136": 2.55}, "angles_deg": {"Si133–Cl136–Zr112": 110, "Cl136–Si133–F129": 79}, "imaginary_wavenumber_per_cm": 77, "bonded_neighbours_Å": {"Zr112": "O86 2.10, O109 2.14, O88 2.18, F131 2.11, F121 2.18, F102 2.28, F118 2.33, F117 2.67, Cl136 2.59", "F129": "Si133 1.68, Zr108 2.20", "Si133": "F129 1.68, Cl135 2.01, Cl137 2.03, Cl134 2.14, Cl136 2.55", "Cl136": "Si133 2.55, Zr112 2.59"}, "bader_charges_e": {"Zr112": 2.75, "F129": -0.86, "Si133": 3.05, "Cl136": -0.62}, "gap_eV": {"r²SCAN+rVV10": 3.36, "HSE06-D3(BJ)": 4.36}, "dipole_e_Å": 0.18, "other_bonds_since_the_reactants": "Zr103–F128, Zr103–F131 and Zr104–Cl134 formed, and Zr108–F126 parted"}, {"state": "the path's end", "is": "a minimum", "energy_eV": -0.07, "lengths_Å": {"Cl136–Zr112": 2.42, "Si133–F129": 1.64, "Si133–Cl136": 3.55}, "bonded_neighbours_Å": {"Zr112": "F131 2.12, F121 2.21, F118 2.30, F102 2.33, F117 2.71, O109 2.16, O86 2.16, O88 2.21, Cl136 2.42", "F129": "Si133 1.64, Zr108 2.33", "Si133": "F129 1.64, Cl135 1.99, Cl137 1.99, Cl134 2.01", "Cl136": "Zr112 2.42"}, "bader_charges_e": {"Zr112": 2.72, "F129": -0.87, "Si133": 3.13, "Cl136": -0.6}, "gap_eV": {"r²SCAN+rVV10": 3.16, "HSE06-D3(BJ)": 4.15}, "dipole_e_Å": 0.4, "other_bonds_since_the_reactants": "Zr103–F128 and Zr103–F131 formed, and Zr108–F126 and Zr108–F129 parted"}, {"state": "the surface after the step", "is": "a minimum", "lengths_Å": {"Cl136–Zr112": 2.36}, "bonded_neighbours_Å": {"Zr112": "O109 2.02, O88 2.17, O86 2.20, F102 2.20, F131 2.23, F121 2.38, F117 2.39, Cl136 2.36", "Cl136": "Zr112 2.36"}, "bader_charges_e": {"Zr112": 2.69, "Cl136": -0.55}, "gap_eV": {"r²SCAN+rVV10": 3.65, "HSE06-D3(BJ)": 4.61}, "band_edges_from_the_vacuum_eV": {"r²SCAN+rVV10": {"highest_filled": -8.61, "lowest_empty": -4.95}, "HSE06-D3(BJ)": {"highest_filled": -9.29, "lowest_empty": -4.68}}, "dipole_e_Å": -0.01, "other_bonds_since_the_reactants": "Zr99–F131 and Zr108–F118 formed, and Zr99–F118 and Zr112–F118 parted"}, {"state": "the leaving gas", "is": "a molecule of SiCl₃F", "lengths_Å": {"Si133–F129": 1.57}, "bonded_neighbours_Å": {"F129": "Si133 1.57", "Si133": "F129 1.57, Cl135 2.01, Cl137 2.01, Cl134 2.01"}, "bader_charges_e": {"F129": -0.86, "Si133": 3.14}, "homo_lumo_gap_eV": {"r²SCAN+rVV10": 7.46, "HSE06-D3(BJ)": 8.18}}]}, "structures": {"about": "Positions in Å of the reacting groups and the atoms that hold them, with the vacuum along +z. The minima and saddles are r²SCAN+rVV10's. The slab is periodic in its plane, so two bonded atoms may be printed a cell apart.", "the path's start": "Zr104 4.55 3.34 14.63; Zr108 2.02 5.64 14.68; Zr112 -1.43 3.21 14.96; F129 1.70 4.87 16.38; Si133 0.30 3.81 19.13; Cl134 1.56 2.36 18.55; Cl135 1.23 5.58 19.38; Cl136 -1.25 4.08 17.77; Cl137 -0.63 3.27 20.84", "saddle 1": "Zr104 4.55 3.38 14.67; Zr108 2.03 5.68 14.58; Zr112 -1.40 3.25 14.99; F129 1.51 5.01 16.44; Si133 1.25 4.37 18.25; Cl134 2.99 3.29 17.81; Cl135 1.58 6.26 18.90; Cl136 -0.83 4.15 17.55; Cl137 0.81 3.35 19.99", "saddle 2": "Zr104 4.54 3.35 14.71; Zr108 2.04 5.69 14.53; Zr112 -1.41 3.24 15.05; F129 1.57 4.85 16.51; Si133 1.56 3.98 17.95; Cl134 3.66 3.67 17.69; Cl135 1.42 5.39 19.38; Cl136 -0.93 4.11 17.44; Cl137 1.15 2.11 18.61", "the path's end": "Zr104 4.55 3.34 14.62; Zr108 2.04 5.67 14.53; Zr112 -1.43 3.23 15.12; F129 1.86 4.74 16.66; Si133 2.23 4.51 18.24; Cl134 4.23 4.73 18.29; Cl135 1.29 5.93 19.27; Cl136 -1.18 4.01 17.40; Cl137 1.76 2.64 18.72"}, "notes_on_the_results": {"doubts": ["The path's start lies 0.43 eV above the adsorbed complex. No path up to it was converged, so a higher saddle may lie there.", "What leaves is still bonded at the path's end (Zr108–F129), yet its leaving costs little or nothing. The surface's rearrangement afterwards probably hides that cost, so the desorption energy and the largest rise may be far too low.", "At the path's start F131 has already moved 2.6 Å, and bonded to a new metal atom. That move's saddle wasn't sought, and may be the higher one."]}, "run_times": ["search for a molecule's low forms with the learned potential OrbMol-v2, 2 runs (5 atoms): 13 to 18 s each on 8 vCPUs (AMD EPYC).", "search for the step's paths with the learned potential PET-MAD and D3(BJ) (137 atoms): 9,880 s on 16 vCPUs (AMD EPYC).", "r²SCAN+rVV10 relaxation, with the learned potential PET-MAD choosing the steps, 10 runs (132 to 137 atoms): 41 to 527 s each on 16 vCPUs (AMD EPYC, Intel Xeon).", "r²SCAN+rVV10 single point, with a search for lower electronic states, 15 runs (132 to 137 atoms): 85 to 171 s each on 16 vCPUs (AMD EPYC).", "r²SCAN+rVV10 relaxation of a molecule in the DFT code, with the learned potential PET-MAD choosing the steps, 3 runs (5 atoms): 16 to 31 s each on 8 vCPUs (AMD EPYC).", "r²SCAN+rVV10 single point of a molecule in the DFT code, with a search for lower electronic states, 5 runs (5 atoms): 22 to 35 s each on 8 vCPUs (AMD EPYC).", "r²SCAN+rVV10 search for saddles and their ends in the DFT code, with the learned potential PET-MAD choosing the steps (137 atoms): 1,554 s on 16 vCPUs (AMD EPYC).", "rev-vdW-DF2 single point of a molecule in the DFT code, with a search for lower electronic states, 4 runs (5 atoms): 15 to 26 s each on 8 vCPUs (AMD EPYC).", "RPBE single point of a molecule in the DFT code, with a search for lower electronic states, 4 runs (5 atoms): 8 to 15 s each on 8 vCPUs (AMD EPYC).", "HSE06-D3(BJ) single point of a molecule in the DFT code, with a search for lower electronic states, 4 runs (5 atoms): 16 to 32 s each on 8 vCPUs (AMD EPYC).", "ωB97M-V single point of a molecule in the DFT code, with a search for lower electronic states, 4 runs (5 atoms): 55 to 100 s each on 8 vCPUs (AMD EPYC).", "rev-vdW-DF2 single point, with a search for lower electronic states, 3 runs (132 atoms): 43 to 47 s each on 16 vCPUs (AMD EPYC).", "RPBE single point, with a search for lower electronic states, 3 runs (132 atoms): 34 to 40 s each on 16 vCPUs (AMD EPYC).", "HSE06-D3(BJ) single point, with a search for lower electronic states, 3 runs (132 atoms): 19 to 21 s each on one H200.", "ωB97M-V single point, with a search for lower electronic states, 3 runs (132 atoms): 42 to 47 s each on one H200.", "rev-vdW-DF2 single points on 5 structures in the DFT code, with a search for lower electronic states (137 atoms): 349 s on 16 vCPUs (AMD EPYC).", "RPBE single points on 5 structures in the DFT code, with a search for lower electronic states (137 atoms): 313 s on 16 vCPUs (AMD EPYC).", "HSE06-D3(BJ) single points on 5 structures in the DFT code, with a search for lower electronic states (137 atoms): 112 s on one H200.", "ωB97M-V single points on 5 structures in the DFT code, with a search for lower electronic states (137 atoms): 233 s on one H100.", "r²SCAN+rVV10 force constants by finite differences in the DFT code, 6 runs (132 to 137 atoms): 156 to 826 s each on 16 vCPUs (AMD EPYC, Intel Xeon).", "r²SCAN+rVV10 force constants by finite differences in the DFT code, 2 runs (5 atoms): 74 to 135 s each on 8 vCPUs (AMD EPYC).", "search for bound states with the learned potential PET-MAD and D3(BJ) (137 atoms): 431 s on 16 vCPUs (AMD EPYC).", "search for low forms with the learned potential PET-MAD and D3(BJ) (132 atoms): 1,340 s on 16 vCPUs (Intel Xeon).", "r²SCAN+rVV10 relaxation of a molecule in the DFT code, with the learned potential OrbMol-v2 choosing the steps, 2 runs (5 atoms): 16 to 17 s each on 16 vCPUs (AMD EPYC)."]}